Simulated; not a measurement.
{"formula": "FeGe2O4", "space_group": "Imma", "property": "effective masses", "method": {"name": "r²SCAN+U without spin–orbit coupling or phonons, as the bare bands' conductivity masses, averaged over each edge's carriers at 300 K", "program": "The DFT code and BoltzTraP2 26.3.1", "known_error": "We have no test on magnets, whose masses depend strongly on the functional and the U."}, "notes": ["A carrier's mass is the harmonic mean over directions.", "The distance to the next band is the least at one k-point, among the states within 0.1 eV of the edge.", "The moments are held in their order, which a real crystal may have lost at 300 K. Another order, even of nearly the same energy, can halve or double a heavy mass.", "These masses can depend strongly on the U, and with the same U two codes differed by a quarter in one of our tests. Real carriers in such a crystal may hop as small polarons, which are left out.", "Coordinates of k are in the reciprocal axes of the conventional cell.", "The remaining notes are on the crystal's structure and ground state.", "In our tests on oxides, the gap in r²SCAN with a U missed measured ones by 0.5 eV on average, and was about as often too wide as too narrow.", "r²SCAN+U can choose the wrong magnetic order, or give one to a crystal that really has none.", "With a U, an order of the d orbitals can distort a crystal far more than it really does."], "caution": "Some of these results are doubtful; see the notes after them.", "structure": {"cell": {"a": 5.988, "b": 5.997, "c": 9.229}, "sites": [["Fe", "4e", 0, 0.25, 0.6431], ["Ge", "4a", 0, 0, 0], ["Ge", "4c", 0.25, 0.25, 0.25], ["O", "8h", 0, 0.0131, 0.7996], ["O", "8i", 0.2192, 0.25, 0.0003]], "relaxed_in": "r²SCAN+U (U = 2.5 eV on Fe)", "starting_structure": "a calculated one from the Open Quantum Materials Database"}, "values": {"electron_mass_mₑ": 1.1, "electron_masses_by_direction_mₑ": {"along b": 0.75, "along a": 1.3, "along c": 1.7}, "electron_density_of_states_mass_mₑ": 1.1, "effective_density_of_conduction_states_at_300_K_per_cm3": 3.1e+19, "conduction_bottom_at": "Γ", "distance_to_the_next_conduction_band_of_its_spin_eV": 0.34, "hole_mass_mₑ": 2.0, "hole_masses_by_direction_mₑ": {"along c": 1.2, "along a": 2.6, "along b": 3.5}, "hole_density_of_states_mass_mₑ": 4.1, "effective_density_of_valence_states_at_300_K_per_cm3": 2.1e+20, "valence_top_at": "near k = (0, 0.27, 1)", "distance_to_the_next_valence_band_of_its_spin_eV": 0.16}, "ground_state": {"method": "r²SCAN+U", "program": "dft", "energy_above_hull_meV_per_atom": 397, "magnetic_order": "antiferromagnetic"}, "notes_on_the_results": {"notes": ["The gap of these bands, 0.99 eV, is well under HSE06's, 1.69, but HSE06 can overstate the gaps of such compounds, so either may be the nearer.", "The remaining notes are on the crystal's structure and ground state.", "The crystal's relaxation began in space group I4_1/amd with 14 atoms in the primitive cell, and didn't keep that symmetry.", "Against the structure on which the magnetic orders were first compared, the lowest one's relaxation shifts atoms by up to 0.26 Å."]}, "run_times": {"this_property": ["r²SCAN+U single point with band energies, 6 runs (14 atoms, 245 k-points, spin-polarised): from 14 s (bands at 1 k-point) to 53 s (bands at 320 k-points) on 16 vCPUs (AMD EPYC), summing to 3.7 min.", "BoltzTraP2, band interpolation and Boltzmann transport (14 atoms, 8 bands, 565 irreducible k-points): 8 s on 4 vCPUs (AMD EPYC).", "Together these used 60 vCPU-minutes."]}}